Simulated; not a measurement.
{"formula": "VH2", "space_group": "I4/mmm", "property": "surface energy and work function", "of": {"face": "(1 0 1)", "termination": "H, with V at 0.62 Å beneath it as cut"}, "method": {"name": "r²SCAN on a slab", "program": "dft", "known_error": "In our r²SCAN tests on four faces of Fe and Ni, work functions were 0.25 to 1.0 eV too low, and Fe's mean surface energy matched measurement; other magnets' are untested."}, "notes": ["The slab was started in the crystal's magnetic order, and no other was tried at the face.", "The surface stress is rough: in our test on one face of a metal, it went from 0.8 to 1.9 N/m with the mesh and the thickness.", "The moments are sizes, for each element's outermost atoms, however deep those lie. Each is within a sphere whose radius is about 0.4 of its atom's shortest bond, so a change in that bond at the face changes the value by that alone.", "The cut breaks 37.5 V–V (3.01 to 3.09 Å) and 25.0 V–H (1.86 Å) bonds per nm², for the two new faces together.", "The slab is bare and stoichiometric. A learned potential (PET-OMat) chose its cut and starting positions, from which r²SCAN relaxed it. A reconstruction may have been missed, and no other thickness was tried."], "caution": "The crystal's structure or ground state is in some doubt; see the notes after the results.", "structure": {"cell": {"a": 3.087, "c": 4.155}, "sites": [["V", "2a", 0, 0, 0], ["H", "4d", 0, 0.5, 0.25]], "relaxed_in": "r²SCAN", "starting_structure": "a measured one from the Crystallography Open Database", "slab": {"atoms": 30, "thickness_A": 12.4, "surface_cell": {"a": 3.09, "b": 5.18, "gamma": 90.0}}}, "values": {"surface_energy_J_per_m2": 1.0, "work_function_eV": 4.3, "tensile_surface_stress_averaged_over_directions_N_per_m": 3.1, "outer_atoms_move_out_from_slab_middle_A": {"H": 0.28}, "moment_within_spheres_of_topmost_atoms_μB": {"V": 1.68}, "their_moment_within_spheres_in_the_crystal_μB": {"V": 1.31}}, "ground_state": {"method": "r²SCAN", "program": "dft", "energy_above_hull_meV_per_atom": 0, "magnetic_order": "antiferromagnetic"}, "notes_on_the_results": {"notes": ["The remaining notes are on the crystal's structure and ground state.", "The crystal's relaxation began in space group Fm-3m with 3 atoms in the primitive cell, and didn't keep that symmetry.", "Only some starts reach its moments, and DFT often gives such a metal moments that the real one lacks, so this one's may not be real."]}, "run_times": {"this_property": ["The learned potential PET-OMat, first guess at the structure, which DFT may not use (6 atoms): 10 s on 4 vCPUs (AMD EPYC).", "The learned potential PET-OMat, screening and relaxations of candidate slabs, 3 runs (at most 96 atoms): from 34 s (1 face) to 2.5 min (12 faces) on 16 vCPUs (AMD EPYC), summing to 4.1 min.", "r²SCAN relaxation in a fixed cell, 4 runs (spin-polarised, cell with vacuum): from 21 s (30 atoms, 84 k-points, 8 steps) to 54 s (60 atoms, 45 k-points, 4 steps) on 16 vCPUs (AMD EPYC), summing to 2.5 min.", "r²SCAN single point, 8 runs (spin-polarised): from 10 s (6 atoms, 4,914 k-points) to 63 s (60 atoms, 91 k-points, cell with vacuum) on 16 vCPUs, summing to 4.2 min.", "Together these used 2.9 vCPU-hours.", "These runs were for 4 cuts of its faces together."]}}